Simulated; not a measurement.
{"formula": "Y3ScAl8", "space_group": "R3m", "property": "surface energy and work function", "of": {"face": "(0 1 -1 2)", "terminations": ["2 Y, with 2 Al at 0.56 Å beneath it as cut", "6 Al, with YSc at 1.69 Å beneath it as cut"]}, "method": {"name": "r²SCAN on a slab", "program": "dft", "known_error": "In our r²SCAN tests, work functions were 0.2 eV too low on average and up to 0.7 (37 faces of 16 crystals), and five elements' mean surface energies within 21% of measurement; compounds' are untested."}, "notes": ["The surface stress is rough: in our test on one face of a metal, it went from 0.8 to 1.9 N/m with the mesh and the thickness.", "The cut breaks 28.6 Y–Al (3.19 to 3.28 Å), 11.4 Al–Al (2.74 to 2.77 Å), 5.7 Sc–Al (3.21 to 3.23 Å), 1.9 Y–Sc (3.37 Å) and 1.9 Y–Y (3.38 Å) bonds per nm², for the two new faces together.", "The slab's two sides differ, so its energy and stress are their means, and any pair of numbers is in the order of the terminations.", "The slab is bare and stoichiometric. A learned potential (PET-OMat) chose its cut and starting positions, from which r²SCAN relaxed it, with its middle held. A reconstruction may have been missed, and no other thickness was tried."], "structure": {"cell": {"a": 5.503, "c": 26.989}, "sites": [["Y", "3a", 0, 0, 0], ["Y", "3a", 0, 0, 0.1257], ["Y", "3a", 0, 0, 0.5018], ["Sc", "3a", 0, 0, 0.6255], ["Al", "3a", 0, 0, 0.3129], ["Al", "3a", 0, 0, 0.8134], ["Al", "9b", 0.1672, 0.8328, 0.3955], ["Al", "9b", 0.1665, 0.8335, 0.8976]], "relaxed_in": "r²SCAN", "starting_structure": "a calculated one from the Alexandria database", "slab": {"atoms": 36, "thickness_A": 13.5, "surface_cell": {"a": 5.5, "b": 9.54, "gamma": 90.0}}}, "values": {"mean_surface_energy_J_per_m2": 1.4, "work_function_eV": [3.14, 4.41], "mean_tensile_surface_stress_averaged_over_directions_N_per_m": 1.6, "outer_atoms_move_out_from_slab_middle_A": [{"Y": -0.03}, {"Al": -0.05}]}, "ground_state": {"method": "r²SCAN", "program": "dft", "energy_above_hull_meV_per_atom": 7, "magnetic_order": "none"}, "notes_on_the_results": {"notes": ["Another cut of this face gives 1.38 J/m², as the mean of its two sides."]}, "run_times": {"this_property": ["The learned potential PET-OMat, first guess at the structure, which DFT may not use (12 atoms): 9 s on 4 vCPUs (AMD EPYC).", "The learned potential PET-OMat, screening and relaxations of candidate slabs, 3 runs (at most 112 atoms): from 75 s (1 face) to 3.8 min (12 faces) on 16 vCPUs, summing to 6.3 min.", "r²SCAN relaxation in a fixed cell, 6 runs (cell with vacuum): from 9 s (24 atoms, 49 k-points, 4 steps) to 2.6 min (72 atoms, 16 k-points, 4 steps) on 16 vCPUs, summing to 6.7 min.", "r²SCAN single point, 10 runs: from 10 s (24 atoms, 100 k-points, cell with vacuum) to 2.0 min (72 atoms, 30 k-points, cell with vacuum) on 16 vCPUs, summing to 6.8 min.", "Together these used 5.3 vCPU-hours.", "These runs were for 6 cuts of its faces together."]}}